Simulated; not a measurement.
{"material": "amorphous Si₆₃Ca₃₇ oxynitride with 36% N", "family": "silicate glasses and oxynitrides", "design": {"base": "Si", "second": "Ca", "second_percent": 37, "third": null, "third_percent": 0, "fourth": null, "fourth_percent": 0, "nitrogen": 36}, "nominal_atomic_percent": {"Ca": 15.54, "N": 20.88, "O": 37.12, "Si": 26.46}, "method": "One cell of this glass, which learned potentials quenched from the melt and DFT then relaxed. One cell's values scatter about the glass's. Springs kept the hot anions from pairing. So fast a quench leaves more disorder than a real glass has, and the composition may really crystallise or unmix. VASP then calculated the cells in r²SCAN+rVV10 at one k-point, without spin. A cell counts as relaxed if no force is over 0.15 eV/Å. A learned potential proposes how the ions follow a strain or a field, and directions in which it slides are pinned. That can leave one cell's modulus a fifth too high. The moduli are Voigt's averages, an upper bound. Neighbours are counted within 1.32 times the cation's usual distance to its three nearest anions, and their means are over the cations. The mean bond length averages each kind of bond's median. The formation energy is from the elements' crystals and molecules, whose runs had their own cutoff and k-meshes, with no correction. The electrons' responses are plain r²SCAN's. The spectrum is of independent electrons on a finer mesh, with the empty bands raised by HSE06's shift. Tauc's line is fitted where α is 30,000 to 200,000 per cm, and no gap is given where it ends well below the cells' lowest transitions. The index is at 633 nm, from ε∞ in a finite field, with that spectrum's dispersion.", "check_against_measurements": {"summary": "Against measurements on dense films and bulk glasses of oxides and oxynitrides, this method's mean error, and its root-mean-square error in a change, were: density 1% low and 5% (45 cases); Young's modulus 18% low and 21% (29 cases); index 1% high and 3% (34 cases); dielectric constant κ 3% low and 37% (76 cases); Tauc gap 13% low and 23% (31 cases, and 1 with no value). Over amorphous materials of all sorts, they were 1% high and 2% for 50 bond lengths, and 1% high and 13% for 53 coordination numbers. No formation energy or thermal conductivity was compared.", "properties": {"density": {"bar": "met", "least_change_taken_as_resolved": "12%"}, "Young's modulus": {"bar": "missed, with an error in a change of 21% (23% among films), against a bar of 11% and 64% for predicting no change", "least_change_taken_as_resolved": "26%"}, "refractive index": {"bar": "missed, with an error in a change of 4.1% among films, against a bar of 3.5% and 19% for predicting no change", "least_change_taken_as_resolved": "7%"}, "dielectric constant κ": {"bar": "missed, with an error in a change of 37% (45% among films), against a bar of 15% and 90% for predicting no change", "least_change_taken_as_resolved": "57%"}, "Tauc gap": {"bar": "missed, with an error in a change of 23%, against a bar of 9% and 39% for predicting no change", "least_change_taken_as_resolved": "26%"}, "mean bond length": {"bar": "missed, with an error in a change of 2.7% among films, against a bar of 2% and 22% for predicting no change", "least_change_taken_as_resolved": "4%"}, "mean coordination number": {"bar": "missed, with an error in a change of 13% (15% among films), against a bar of 10% and 69% for predicting no change", "least_change_taken_as_resolved": "17%"}}}, "atoms_in_the_cell": {"Ca": 15, "N": 20, "O": 35, "Si": 25}, "density_g_per_cm3": 2.953, "mean_coordination": 4.925, "mean_bond_length_angstrom": 2.07, "formation_energy_ev_per_atom": -2.438, "failures": ["It gave no elastic constants. They came out unstable, which this method's noise can cause."], "structure_from_the_learned_potential": {"cubic_cell_side_angstrom": 10.654, "positions_angstrom": {"Ca": [[6.382, 2.536, 9.725], [2.739, 6.29, 5.297], [1.905, 6.06, 8.85], [6.207, 6.712, 10.626], [9.93, 2.236, 8.204], [2.557, 8.269, 1.327], [5.759, 7.151, 6.935], [2.989, 1.892, 7.165], [0.139, 3.201, 0.722], [9.486, 8.613, 2.873], [9.344, 6.235, 5.698], [0.317, 9.83, 9.644], [6.126, 3.564, 5.775], [9.648, 1.657, 4.488], [6.081, 10.344, 1.444]], "N": [[2.315, 3.533, 1.086], [9.125, 10.077, 5.234], [0.791, 10.476, 7.206], [2.254, 8.509, 8.724], [4.513, 1.885, 0.182], [5.959, 4.977, 9.153], [6.39, 10.053, 4.126], [6.696, 9.454, 6.749], [8.381, 6.145, 9.153], [4.002, 9.741, 10.612], [3.575, 9.927, 3.936], [4.441, 3.854, 4.13], [10.317, 1.264, 2.226], [2.52, 0.497, 1.749], [3.856, 10.132, 7.602], [7.714, 6.755, 1.915], [7.652, 7.759, 4.588], [7.269, 2.165, 4.013], [9.586, 8.197, 7.284], [5.291, 1.212, 5.85]], "O": [[6.089, 5.744, 3.813], [2.046, 6.249, 0.719], [4.848, 3.138, 7.617], [8.084, 3.441, 8.498], [0.541, 9.468, 1.239], [4.646, 7.855, 5.174], [2.091, 4.796, 3.252], [7.883, 8.852, 9.287], [10.226, 7.463, 9.899], [0.962, 10.098, 3.736], [8.923, 0.109, 7.824], [0.113, 4.729, 9.479], [0.82, 5.638, 6.631], [9.713, 1.181, 10.291], [2.274, 1.5, 9.876], [7.853, 2.072, 1.242], [10.136, 3.397, 5.878], [5.059, 7.917, 9.003], [5.508, 8.141, 2.693], [6.307, 0.416, 8.515], [9.734, 5.337, 0.97], [3.908, 5.684, 7.348], [3.361, 4.166, 9.424], [9.903, 6.37, 3.469], [2.059, 8.607, 5.853], [8.659, 4.105, 2.841], [2.518, 1.93, 3.949], [2.101, 7.691, 3.47], [4.967, 1.223, 2.99], [1.254, 3.122, 7.752], [8.301, 10.149, 1.372], [7.328, 5.364, 6.765], [2.218, 3.779, 5.573], [4.231, 5.499, 1.853], [6.211, 3.859, 1.973]], "Si": [[2.603, 5.068, 1.65], [2.133, 9.054, 4.275], [2.828, 3.549, 4.086], [6.797, 7.13, 3.281], [7.453, 4.918, 8.334], [5.405, 0.024, 7.018], [3.185, 2.913, 10.487], [7.581, 9.328, 5.196], [2.162, 9.445, 7.29], [5.183, 4.705, 2.93], [0.847, 4.02, 6.487], [8.994, 7.709, 8.742], [9.816, 5.83, 10.087], [9.073, 0.883, 1.111], [3.883, 9.021, 9.07], [7.517, 10.002, 8.156], [6.013, 1.064, 4.332], [3.402, 0.802, 3.166], [3.374, 0.621, 0.209], [4.999, 8.967, 4.089], [0.889, 0.105, 2.173], [7.463, 3.011, 2.573], [9.918, 9.798, 6.731], [4.547, 4.553, 8.325], [8.959, 5.688, 2.38]]}}, "structure_relaxed_by_dft": {"cubic_cell_side_angstrom": 10.642, "positions_angstrom": {"Ca": [[6.368, 2.53, 9.692], [2.748, 6.275, 5.286], [1.905, 6.046, 8.82], [6.242, 6.769, 10.595], [9.911, 2.233, 8.19], [2.533, 8.23, 1.301], [5.753, 7.137, 6.909], [2.985, 1.894, 7.137], [0.174, 3.168, 0.681], [9.482, 8.597, 2.856], [9.336, 6.224, 5.684], [0.325, 9.84, 9.624], [6.109, 3.571, 5.774], [9.626, 1.685, 4.484], [6.068, 10.371, 1.436]], "N": [[2.335, 3.512, 1.115], [9.117, 10.083, 5.225], [0.798, 10.472, 7.194], [2.256, 8.484, 8.704], [4.511, 1.864, 0.175], [5.961, 5.002, 9.151], [6.381, 10.05, 4.118], [6.694, 9.454, 6.735], [8.4, 6.126, 9.14], [3.979, 9.714, 10.599], [3.574, 9.921, 3.952], [4.41, 3.878, 4.139], [10.295, 1.254, 2.227], [2.514, 0.491, 1.756], [3.85, 10.124, 7.592], [7.728, 6.744, 1.908], [7.655, 7.757, 4.579], [7.25, 2.17, 4.01], [9.579, 8.195, 7.275], [5.289, 1.226, 5.856]], "O": [[6.099, 5.736, 3.803], [1.995, 6.22, 0.708], [4.855, 3.13, 7.637], [8.066, 3.431, 8.481], [0.531, 9.456, 1.223], [4.637, 7.837, 5.159], [2.048, 4.793, 3.256], [7.879, 8.824, 9.286], [10.241, 7.448, 9.892], [0.964, 10.07, 3.728], [8.917, 0.1, 7.828], [0.128, 4.703, 9.462], [0.823, 5.643, 6.641], [9.697, 1.179, 10.278], [2.254, 1.499, 9.882], [7.822, 2.062, 1.242], [10.099, 3.421, 5.888], [5.071, 7.917, 8.971], [5.519, 8.132, 2.684], [6.299, 0.406, 8.524], [9.739, 5.297, 0.969], [3.91, 5.673, 7.339], [3.365, 4.174, 9.434], [9.911, 6.354, 3.466], [2.05, 8.584, 5.844], [8.644, 4.094, 2.838], [2.499, 1.923, 3.969], [2.121, 7.669, 3.456], [4.95, 1.23, 2.992], [1.255, 3.108, 7.745], [8.271, 10.132, 1.36], [7.322, 5.369, 6.756], [2.199, 3.781, 5.57], [4.196, 5.522, 1.867], [6.177, 3.856, 1.967]], "Si": [[2.576, 5.062, 1.658], [2.139, 9.033, 4.267], [2.801, 3.548, 4.079], [6.806, 7.121, 3.271], [7.451, 4.918, 8.327], [5.4, 0.028, 7.015], [3.193, 2.906, 10.486], [7.58, 9.327, 5.178], [2.16, 9.43, 7.279], [5.16, 4.716, 2.931], [0.838, 4.024, 6.49], [9.005, 7.692, 8.735], [9.83, 5.813, 10.082], [9.051, 0.881, 1.11], [3.879, 9.008, 9.051], [7.509, 9.975, 8.151], [5.999, 1.067, 4.334], [3.388, 0.8, 3.174], [3.363, 0.608, 0.215], [4.996, 8.957, 4.079], [0.885, 0.1, 2.17], [7.436, 3.014, 2.567], [9.912, 9.795, 6.717], [4.552, 4.556, 8.335], [8.965, 5.67, 2.374]]}}, "run_times": ["melt and quench on the learned potential PET-MAD-S 1.6 (with VASP's single points, to correct its pressure), 6 runs (95 to 102 atoms): 3,081 to 8,652 s each on 4 vCPUs (AMD EPYC, Intel Xeon).", "r²SCAN+rVV10 relaxation in VASP, 6 runs (95 to 102 atoms): 320 to 421 s each on 16 vCPUs (AMD EPYC, Intel Xeon).", "r²SCAN response to a field in VASP, 4 runs (95 to 102 atoms): 1,137 to 1,888 s each on 16 vCPUs (AMD EPYC, Intel Xeon).", "r²SCAN response to a field in VASP (again, by damped steps, as the Born charges had missed their sum rule) (98 atoms): 3,198 s on 16 vCPUs (AMD EPYC).", "r²SCAN+rVV10 force constants in VASP, 4 runs (95 to 102 atoms): 438 to 799 s each on 16 vCPUs (AMD EPYC, Intel Xeon).", "r²SCAN+rVV10 elastic constants in VASP, 5 runs (95 to 102 atoms): 666 to 1,444 s each on 16 vCPUs (AMD EPYC, Intel Xeon).", "HSE06 levels in VASP, 4 runs (95 to 102 atoms): 167 to 215 s each on 16 vCPUs (AMD EPYC).", "r²SCAN optical spectrum in VASP, 4 runs (95 to 102 atoms): 644 to 986 s each on 16 vCPUs (AMD EPYC).", "r²SCAN+rVV10 elastic constants in VASP, with no result: 803 s on 16 vCPUs (AMD EPYC)."]}